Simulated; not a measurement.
{"formula": "Y6BiP2S3", "space_group": "C2/m", "property": "optical response and colour of a metal", "method": {"name": "r²SCAN", "program": "dft", "known_error": "In our tests on 21 metals, its reflectance near 633 nm missed the measured one by 4 percentage points in the median, but by 19 to 28 in copper, TiN and AuAl₂, and in an earlier test by 38 in VN."}, "notes": ["The spectrum is that of independent particles, without local fields or spin–orbit coupling. The free electrons' damping isn't calculated, but taken as 0.1 eV. The transitions between bands are smeared by 0.1 eV, and their lifetimes, which would smooth peaks and dips, are left out.", "A reflectance is a flat surface's at normal incidence, and the colour is that of its mirror reflection in daylight. They and ε are means over polarisations. The film is free-standing and has that mean ε, and the sunlight is AM1.5G. The sphere is far smaller than the wavelength, and a value for a range is a mean over photon energy. The dip is the lowest clear local minimum from 390 to 750 nm, and its place is only rough.", "The lowest plasmon is taken as the first energy at which ε₁ rises through zero with an ε₂ under 2, or under 5 if that zero is sharp. The strongest peak of energy loss can lie far higher. Over 8 eV ε₁ often grazes zero, so the plasmon can be many eV wide, and another zero could have counted. Its energy hasn't been tested against measurement."], "structure": {"cell": {"a": 17.594, "b": 4.038, "c": 8.13, "beta": 102.69}, "sites": [["Y", "4i", 0.17, 0, 0.5786], ["Y", "4i", 0.175, 0, 0.1014], ["Y", "4i", 0.4954, 0, 0.7253], ["Bi", "2a", 0, 0, 0], ["P", "4i", 0.3319, 0, 0.6632], ["S", "2c", 0, 0, 0.5], ["S", "4i", 0.3355, 0, 0.1664]], "relaxed_in": "r²SCAN", "starting_structure": "a calculated one from the Alexandria database"}, "values": {"unscreened_plasma_energy_of_free_electrons_eV": 3.59, "least_unscreened_plasma_energy_over_polarisations_eV": 2.73, "polarisation_of_plasmon_and_onset": "in the direction in which the crystal conducts best", "lowest_plasmon_eV": 16.79, "interband_onset_eV": null, "reflectance_percent": {"450 nm": 28, "550 nm": 22, "633 nm": 18, "650 nm": 17}, "permittivity_at_633_nm": {"ε1": 3.6, "ε2": 3.5}, "dip_in_reflectance": {"wavelength_nm": 690, "reflectance_percent": 15}, "interband_ε2": {"0.5 eV": 34, "0.75 eV": 21, "1 eV": 7.0, "1.25 eV": 4.5, "1.5 eV": 3.0, "2 eV": 3.5, "3 eV": 6.3, "5 eV": 7.3}, "colour_CIELAB": {"L*": 54, "a*": -3, "b*": -9, "C*": 9}, "sunlight_absorbed_by_an_opaque_piece_percent": 56, "daylight_through_a_10_nm_film_percent": 63, "width_of_hyperbolic_range_eV": 0.0, "absorption_of_a_small_sphere_in_water_um2_per_um3": {"400 to 700 nm": 13, "700 to 1350 nm": 21}, "mean_interband_ε2_from_800_to_2500_nm": 13}, "ground_state": {"method": "r²SCAN", "program": "dft", "energy_above_hull_meV_per_atom": 67, "magnetic_order": "none"}, "notes_on_the_results": {"notes": ["The free electrons' plasma energy is 3.59 eV (4.2 along a, 3.7 along b and 2.7 perpendicular to the ab plane). The plasmon is given for light polarised in the direction in which the crystal conducts best. That polarisation's ε₁ first rises through zero at 1.66 eV, but with an ε₂ of 2.5 that is too damped to count as a plasmon. With such a loss a zero counts only if its width is under a fifth of its energy, and this one's width is 0.45 eV. The lowest zero that is sharp, or has little loss, is the plasmon at 16.79 eV.", "Up to 8 eV, the mean ε₂ of the transitions between bands has a local peak of 8.1 at 5.8 eV. For light polarised in the direction in which the crystal conducts best, the ε₂ of the transitions between bands is already over 1 at 0.3 eV, the lowest energy that is looked at, so no onset is given. A clear window, in which it stays under 1 just above the plasmon, is looked for only where the plasmon lies under 5 eV.", "At 633 nm, by axis, ε is 2.6 + 3.1i along b, 3.1 + 2.3i along a and 5.3 + 5.2i perpendicular to the ab plane. Depending on the polarisation, the reflectance runs from 13 to 25%, a contrast of 12 points.", "Between 0.5 and 5 eV, a small sphere of it in water absorbs with its most prominent peak at 1.47 eV, where its cross-section for each volume is 43 μm² per μm³ and ε is −4.1 + 3.1i for the polarisation that absorbs most. The sphere's plasmon needs ε₁ near −3.5 and a small ε₂.", "From 6.60 eV to 7.22 eV, ε₁ is negative for one polarisation and positive for another, and that is the widest of several such stretches. But to count as hyperbolic it has to be larger in size than ε₂ in both, and no such range is 0.05 eV wide. Within that stretch it comes nearest at 7.04 eV, where ε is −0.92 + 7.4i at 45° from a and 0.89 + 7.4i at 32° from c."]}, "run_times": {"this_property": ["r²SCAN single point with independent-particle optics (12 atoms, 240 k-points, 120-point k-mesh for the optics, 165 bands, k·p interpolation between the k-points): 58 s on 16 vCPUs (AMD EPYC)."]}}